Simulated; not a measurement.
{"formula": "Rb2PtBr4", "space_group": "I4/mmm", "property": "orbital make-up of the electronic states", "method": {"name": "r²SCAN+rVV10, with Löwdin's projections of the states", "program": "our DFT code", "known_error": "In our tests on 61 crystals, our DFT code and VASP agreed within 0.05 eV on a centre and 1 point on a share nine times in ten, but another choice of orbitals often changes a share by 10 to 60% of itself, and typically moves a centre by 0.1 eV, or by 0.3 for an early metal's d and 0.7 for a metal's p."}, "notes": ["Our DFT code projects the states on free atoms' orbitals, made orthogonal by Löwdin's method, and our own script averages over energy, so counts and shares are approximate.", "A shell's centre is the mean energy of the middle 80% of its filled states, over all its element's atoms, and its marks are the means around their 10% and 90% points. Its count includes its share of the bonds, so a formally empty shell has one too.", "Energies are from the valence-band top, and states are counted down to −12 eV, or −17 for Rb 4p and Br 4p. A shell may have gaps between its marks, so its centre is a mean and needn't be a level. Weight in a distant band can pull a mark far out, and the centre too.", "The shares of the highest filled and the lowest empty state are means over any states that are degenerate with them. Those within 0.3 eV can differ, since a flatter band nearby can outweigh that state.", "The rest of the states lies in shells that aren't named, such as most elements' outer s, or in no orbital, as between the atoms. Most metals' empty p shells aren't projected on, so their neighbours' counts and shares take in part of that weight.", "These states are calculated without spin–orbit coupling, which would split Br 4p, Pt 5d and Rb 4p.", "The remaining notes are on the crystal's structure and ground state.", "In our tests on compounds of Rh, Ir, Pd, Pt or Au with oxygen or a halogen, the gap in r²SCAN+rVV10 was typically 30 to 50% narrower than HSE06's, which may itself be too wide.", "With spin–orbit coupling a gap in r²SCAN+rVV10 is usually too narrow, so it needn't be nearer the real one than the gap without."], "structure": {"cell": {"a": 7.441, "c": 9.056}, "sites": [["Rb", "4d", 0, 0.5, 0.25], ["Pt", "2a", 0, 0, 0], ["Br", "8h", 0.233, 0.233, 0]], "relaxed_in": "r²SCAN+rVV10", "starting_structure": "a calculated one from the Alexandria database"}, "values": {"filled_shells": {"Rb 4p": {"electrons_per_atom": 6.0, "centre_eV": -9.76, "lower_mark_eV": -9.8, "upper_mark_eV": -9.7}, "Pt 5d": {"electrons_per_atom": 8.8, "centre_eV": -1.47, "lower_mark_eV": -4.2, "upper_mark_eV": -0.1}, "Br 4p": {"electrons_per_atom": 5.5, "centre_eV": -2.22, "lower_mark_eV": -4.2, "upper_mark_eV": -0.6}}, "shares_within_0.3_eV_of_the_valence_band_top_percent": {"Pt 5d": 60, "Br 4p": 39, "the rest": 2}, "shares_within_0.3_eV_of_the_conduction_band_bottom_percent": {"Br 4p": 47, "Pt 5d": 45, "the rest": 9}, "shares_of_the_highest_filled_state_percent": {"Pt 5d": 55, "Br 4p": 45, "the rest": 1}, "shares_of_the_lowest_empty_state_percent": {"Pt 5d": 46, "Br 4p": 45, "the rest": 9}}, "ground_state": {"method": "r²SCAN+rVV10", "program": "our DFT code", "energy_above_hull_meV_per_atom": 48, "magnetic_order": "none"}, "notes_on_the_results": {"notes": ["The highest energy at which Rb 4p holds most of the states is −9.65 eV, and the next band begins 4.65 eV above that."]}, "run_times": {"this_property": ["Our DFT code, r²SCAN+rVV10 single point with density of states (7 atoms, 5×5×5 k-mesh, 11×11×11 k-mesh for the density of states): 14 s on 16 vCPUs (AMD EPYC)."]}}